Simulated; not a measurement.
{"series": "F, at the dangling bond that H167 leaves in a stack of Al₂O₃ on Al₀.₂₅Ga₀.₇₅N(0001), and in stacks of the same bonding, by the channel's share of Al", "what_changes": "the channel's share of Al", "about": "These values are gathered from the members' own records, and the series may have further members that aren't given here. A pair of members is compared in the methods that have both. The methods disagree on it if two put it in opposite orders, each by more than any stated margin, and it's otherwise too close to tell if one is within that margin. Signs are counted likewise. A percentage is null where the mean size is within the margin. Agreement between methods doesn't show that they're right.", "quantities": [{"quantity": "the binding energy against the free atoms or radicals, in eV, with the Fermi level at mid-gap in the material that each member names", "methods_and_checks": [{"for": ["0%: a dangling bond on N, backed by three Ga, with GaN"], "about": "Plane-wave PAW DFT, with waves that fade out about a cutoff of 510 eV and end at 561, the one k-point (¼, ¼, ¼) and 0.01 eV of Gaussian smearing. The meta-GGA r²SCAN and the screened hybrid HSE06 each relaxed all the atoms, at a fixed lattice. The learned potential PET-MAD proposed the forms. Each defect is in its lowest held charge, and a group such as OH is whole unless a note says otherwise. A layer's band edges are calculated apart, in the same functional on a k-mesh, and lined up by the potential at its inner atoms. They are the bulk material's, and lack a thin layer's confinement, though a monolayer's are those of the lone sheet. A crystal's have r²SCAN's shift from spin–orbit coupling, which nothing else has, and a glass's lie in the tails of its bands. Against 10 measured activation energies of H₂'s reaction with dangling bonds and of the H's loss, with zero-point terms, HSE06 was 0.35 eV off on average (16% of their size). That missed our marks, but beat predicting no change between like cases. The others' mean misses were: HISS 0.36 eV (17%), r²SCAN 0.39 eV (18%). At the Si and Ge of a channel, its barriers counted from H₂ in the gas were on average 0.33 eV too low (21%), and its energies to free an H atom 0.48 eV too high (18%). Some of the measured barriers count from H₂ dissolved in the oxide, which could move that first error by 0.1 eV (6%) either way. Those are all in Si, SiGe, SiC or SiO₂, and no other material's, passivant's or step's energy was checked. r²SCAN's anharmonic X–H stretches were on average 2.6% from 12 measured ones, some of them on free surfaces. That failed our check, as it did no better between like cases than predicting no change. Against 10 measured levels of dangling bonds at Si and SiC under SiO₂, HSE06 was 0.58 eV off on average (28% of the gap). That failed our check, as it did no better between like cases than predicting no change. On Si its +1/0 levels were on average 0.31 eV too low (28%), and its 0/−1 levels 0.13 eV too high (12%). On SiC those of a C adatom over a second-layer C, which may not be the measured centre, were 2.01 eV too high (62%). On the hollow site, which was tried afterwards, its +1/0 level was 0.43 eV too low (13%), and its 0/−1 level 0.92 eV too high (28%). Against 46 measured levels of main-group defects in bulk crystals, placed in the middle of such stacks' channels, HSE06 gave a value for 43, and was 0.13 eV off on average (7% of the gap). That missed our marks, but beat predicting no change between like cases. Against 24 measured levels of transition metals placed likewise, HSE06 was 0.18 eV off on average (13% of the gap). That passed our check. Against 9 measured levels in insulators, which are less surely assigned, HSE06 gave a value for 7, and was 0.54 eV off on average (8% of the insulator's calculated gap), mostly too low. That missed our marks, but beat predicting no change between like cases. Against 36 measured valence offsets at insulators, HSE06 was 0.73 eV off on average (36% of their size), mostly too low. That missed our marks, but beat predicting no change between like cases. HSE06's isotropic hyperfine couplings were a median of 22% from 9 measured ones. That missed our marks, but beat predicting no change between like cases. For Al₂O₃ on GaN(0001), the HSE06 barrier for holes from GaN into amorphous Al₂O₃, at its (0001) face, is 0.65 eV (60%) under the median of 5 laboratories' measurements, which span 1.4 eV. For Al₂O₃ on GaN(0001), the HSE06 barrier for holes from GaN into amorphous Al₂O₃, at its (000-1) face, is 0.56 eV (28%) under one laboratory's measurement. For Al₂O₃ on GaN(0001), the HSE06 barrier for electrons from GaN into amorphous Al₂O₃, at its (0001) face, is 0.40 eV (18%) under one laboratory's measurement. On Al₂O₃ on GaN(0001): The disorder of so small a cell leaves a built-in field of about 0.9 V/nm in the film, in HSE06, which shifts its levels with depth. The Al₂O₃ has partly ordered, following the crystal, with its O in five planes, so it is no true glass, though its band edges are taken as the glass's."}, {"for": ["25%: a dangling bond on N, backed by two Ga and one Al, with Al₀.₂₅Ga₀.₇₅N"], "about": "Plane-wave PAW DFT, with waves that fade out about a cutoff of 510 eV and end at 561, the one k-point (¼, ¼, ¼) and 0.01 eV of Gaussian smearing. The meta-GGA r²SCAN and the screened hybrid HSE06 each relaxed all the atoms, at a fixed lattice. The learned potential PET-MAD proposed the forms. Each defect is in its lowest held charge, and a group such as OH is whole unless a note says otherwise. A layer's band edges are calculated apart, in the same functional on a k-mesh, and lined up by the potential at its inner atoms. They are the bulk material's, and lack a thin layer's confinement, though a monolayer's are those of the lone sheet. A crystal's have r²SCAN's shift from spin–orbit coupling, which nothing else has, and a glass's lie in the tails of its bands. Against 10 measured activation energies of H₂'s reaction with dangling bonds and of the H's loss, with zero-point terms, HSE06 was 0.35 eV off on average (16% of their size). That missed our marks, but beat predicting no change between like cases. The others' mean misses were: HISS 0.36 eV (17%), r²SCAN 0.39 eV (18%). At the Si and Ge of a channel, its barriers counted from H₂ in the gas were on average 0.33 eV too low (21%), and its energies to free an H atom 0.48 eV too high (18%). Some of the measured barriers count from H₂ dissolved in the oxide, which could move that first error by 0.1 eV (6%) either way. Those are all in Si, SiGe, SiC or SiO₂, and no other material's, passivant's or step's energy was checked. r²SCAN's anharmonic X–H stretches were on average 2.6% from 12 measured ones, some of them on free surfaces. That failed our check, as it did no better between like cases than predicting no change. Against 10 measured levels of dangling bonds at Si and SiC under SiO₂, HSE06 was 0.58 eV off on average (28% of the gap). That failed our check, as it did no better between like cases than predicting no change. On Si its +1/0 levels were on average 0.31 eV too low (28%), and its 0/−1 levels 0.13 eV too high (12%). On SiC those of a C adatom over a second-layer C, which may not be the measured centre, were 2.01 eV too high (62%). On the hollow site, which was tried afterwards, its +1/0 level was 0.43 eV too low (13%), and its 0/−1 level 0.92 eV too high (28%). Against 46 measured levels of main-group defects in bulk crystals, placed in the middle of such stacks' channels, HSE06 gave a value for 43, and was 0.13 eV off on average (7% of the gap). That missed our marks, but beat predicting no change between like cases. Against 24 measured levels of transition metals placed likewise, HSE06 was 0.18 eV off on average (13% of the gap). That passed our check. Against 9 measured levels in insulators, which are less surely assigned, HSE06 gave a value for 7, and was 0.54 eV off on average (8% of the insulator's calculated gap), mostly too low. That missed our marks, but beat predicting no change between like cases. Against 36 measured valence offsets at insulators, HSE06 was 0.73 eV off on average (36% of their size), mostly too low. That missed our marks, but beat predicting no change between like cases. HSE06's isotropic hyperfine couplings were a median of 22% from 9 measured ones. That missed our marks, but beat predicting no change between like cases. For Al₂O₃ on Al₀.₂₅Ga₀.₇₅N(0001), the HSE06 barrier for holes from Al₀.₂₅Ga₀.₇₅N into amorphous Al₂O₃, at its (0001) face, is 0.77 eV (77%) under the median of 2 laboratories' measurements. For Al₂O₃ on Al₀.₂₅Ga₀.₇₅N(0001), the HSE06 barrier for electrons from Al₀.₂₅Ga₀.₇₅N into amorphous Al₂O₃, at its (0001) face, is 0.64 eV (30%) under one laboratory's measurement. On Al₂O₃ on Al₀.₂₅Ga₀.₇₅N(0001): The disorder of so small a cell leaves a built-in field of about 0.6 V/nm in the film, in HSE06, which shifts its levels with depth. The Al₂O₃ has partly ordered, following the crystal, with its O in five planes, so it is no true glass, though its band edges are taken as the glass's."}], "members": [{"member": "0%: a dangling bond on N, backed by three Ga, with GaN", "note": "At mid-gap HSE06 has the charge −1 when bare, and −1 with the passivant. The stack was built round an H atom at this site, so a larger passivant may have less room than one that was there as the insulator grew. In HSE06's charge −1 the passivant has left the defect's own atoms, and bonds to Al223 and Al226. In HSE06's charge −2 the passivant has left the defect's own atoms, and bonds to Al223 and Al226. With the passivant: In HSE06's charge −1 and −2 every held start rebonded, so that the defect left the site at which it was made, or spread into the glass. A level to a charge that stayed includes that rearrangement, which needn't be undone when the carrier returns.", "HSE06": 2.31, "HISS": 2.51, "r²SCAN": 2.66}, {"member": "25%: a dangling bond on N, backed by two Ga and one Al, with Al₀.₂₅Ga₀.₇₅N", "note": "At mid-gap HSE06 has the charge −1 when bare, and −1 with the passivant. The stack was built round an H atom at this site, so a larger passivant may have less room than one that was there as the insulator grew. In HSE06's charge −1 the passivant has left the defect's own atoms, and bonds to Al22, Al222 and Al280. In HSE06's charge −2 the passivant has left the defect's own atoms, and bonds to Al22, Al222 and Al280. With the passivant: In HSE06's charge −1 and −2 every held start rebonded, so that the defect left the site at which it was made, or spread into the glass. A level to a charge that stayed includes that rearrangement, which needn't be undone when the carrier returns.", "HSE06": 2.56, "HISS": 2.76, "r²SCAN": 2.91}], "agreement": {"margin": 0.05, "all methods": {"on_each_member's_sign": {"agree": 2, "disagree": 0}, "on_each_pair's_order": {"agree": 1, "disagree": 0}}, "HISS against HSE06": {"on_each_member's_sign": {"agree": 2, "disagree": 0}, "on_each_pair's_order": {"agree": 1, "disagree": 0}, "mean_difference": 0.2, "mean_absolute_difference_as_percent_of_the_mean_size": 8.2, "mean_absolute_difference_in_changes_between_members_as_percent_of_their_mean_size": 0.0}, "r²SCAN against HSE06": {"on_each_member's_sign": {"agree": 2, "disagree": 0}, "on_each_pair's_order": {"agree": 1, "disagree": 0}, "mean_difference": 0.35, "mean_absolute_difference_as_percent_of_the_mean_size": 14.4, "mean_absolute_difference_in_changes_between_members_as_percent_of_their_mean_size": 0.0}}}, {"quantity": "the energy that passivation takes up, in eV, with atoms exchanged with their elements and the Fermi level at mid-gap in the material that each member names", "methods_and_checks": [{"for": ["0%: a dangling bond on N, backed by three Ga, with GaN"], "about": "Plane-wave PAW DFT, with waves that fade out about a cutoff of 510 eV and end at 561, the one k-point (¼, ¼, ¼) and 0.01 eV of Gaussian smearing. The meta-GGA r²SCAN and the screened hybrid HSE06 each relaxed all the atoms, at a fixed lattice. The learned potential PET-MAD proposed the forms. Each defect is in its lowest held charge, and a group such as OH is whole unless a note says otherwise. A layer's band edges are calculated apart, in the same functional on a k-mesh, and lined up by the potential at its inner atoms. They are the bulk material's, and lack a thin layer's confinement, though a monolayer's are those of the lone sheet. A crystal's have r²SCAN's shift from spin–orbit coupling, which nothing else has, and a glass's lie in the tails of its bands. Against 10 measured activation energies of H₂'s reaction with dangling bonds and of the H's loss, with zero-point terms, HSE06 was 0.35 eV off on average (16% of their size). That missed our marks, but beat predicting no change between like cases. The others' mean misses were: HISS 0.36 eV (17%), r²SCAN 0.39 eV (18%). At the Si and Ge of a channel, its barriers counted from H₂ in the gas were on average 0.33 eV too low (21%), and its energies to free an H atom 0.48 eV too high (18%). Some of the measured barriers count from H₂ dissolved in the oxide, which could move that first error by 0.1 eV (6%) either way. Those are all in Si, SiGe, SiC or SiO₂, and no other material's, passivant's or step's energy was checked. r²SCAN's anharmonic X–H stretches were on average 2.6% from 12 measured ones, some of them on free surfaces. That failed our check, as it did no better between like cases than predicting no change. Against 10 measured levels of dangling bonds at Si and SiC under SiO₂, HSE06 was 0.58 eV off on average (28% of the gap). That failed our check, as it did no better between like cases than predicting no change. On Si its +1/0 levels were on average 0.31 eV too low (28%), and its 0/−1 levels 0.13 eV too high (12%). On SiC those of a C adatom over a second-layer C, which may not be the measured centre, were 2.01 eV too high (62%). On the hollow site, which was tried afterwards, its +1/0 level was 0.43 eV too low (13%), and its 0/−1 level 0.92 eV too high (28%). Against 46 measured levels of main-group defects in bulk crystals, placed in the middle of such stacks' channels, HSE06 gave a value for 43, and was 0.13 eV off on average (7% of the gap). That missed our marks, but beat predicting no change between like cases. Against 24 measured levels of transition metals placed likewise, HSE06 was 0.18 eV off on average (13% of the gap). That passed our check. Against 9 measured levels in insulators, which are less surely assigned, HSE06 gave a value for 7, and was 0.54 eV off on average (8% of the insulator's calculated gap), mostly too low. That missed our marks, but beat predicting no change between like cases. Against 36 measured valence offsets at insulators, HSE06 was 0.73 eV off on average (36% of their size), mostly too low. That missed our marks, but beat predicting no change between like cases. HSE06's isotropic hyperfine couplings were a median of 22% from 9 measured ones. That missed our marks, but beat predicting no change between like cases. For Al₂O₃ on GaN(0001), the HSE06 barrier for holes from GaN into amorphous Al₂O₃, at its (0001) face, is 0.65 eV (60%) under the median of 5 laboratories' measurements, which span 1.4 eV. For Al₂O₃ on GaN(0001), the HSE06 barrier for holes from GaN into amorphous Al₂O₃, at its (000-1) face, is 0.56 eV (28%) under one laboratory's measurement. For Al₂O₃ on GaN(0001), the HSE06 barrier for electrons from GaN into amorphous Al₂O₃, at its (0001) face, is 0.40 eV (18%) under one laboratory's measurement. On Al₂O₃ on GaN(0001): The disorder of so small a cell leaves a built-in field of about 0.9 V/nm in the film, in HSE06, which shifts its levels with depth. The Al₂O₃ has partly ordered, following the crystal, with its O in five planes, so it is no true glass, though its band edges are taken as the glass's."}, {"for": ["25%: a dangling bond on N, backed by two Ga and one Al, with Al₀.₂₅Ga₀.₇₅N"], "about": "Plane-wave PAW DFT, with waves that fade out about a cutoff of 510 eV and end at 561, the one k-point (¼, ¼, ¼) and 0.01 eV of Gaussian smearing. The meta-GGA r²SCAN and the screened hybrid HSE06 each relaxed all the atoms, at a fixed lattice. The learned potential PET-MAD proposed the forms. Each defect is in its lowest held charge, and a group such as OH is whole unless a note says otherwise. A layer's band edges are calculated apart, in the same functional on a k-mesh, and lined up by the potential at its inner atoms. They are the bulk material's, and lack a thin layer's confinement, though a monolayer's are those of the lone sheet. A crystal's have r²SCAN's shift from spin–orbit coupling, which nothing else has, and a glass's lie in the tails of its bands. Against 10 measured activation energies of H₂'s reaction with dangling bonds and of the H's loss, with zero-point terms, HSE06 was 0.35 eV off on average (16% of their size). That missed our marks, but beat predicting no change between like cases. The others' mean misses were: HISS 0.36 eV (17%), r²SCAN 0.39 eV (18%). At the Si and Ge of a channel, its barriers counted from H₂ in the gas were on average 0.33 eV too low (21%), and its energies to free an H atom 0.48 eV too high (18%). Some of the measured barriers count from H₂ dissolved in the oxide, which could move that first error by 0.1 eV (6%) either way. Those are all in Si, SiGe, SiC or SiO₂, and no other material's, passivant's or step's energy was checked. r²SCAN's anharmonic X–H stretches were on average 2.6% from 12 measured ones, some of them on free surfaces. That failed our check, as it did no better between like cases than predicting no change. Against 10 measured levels of dangling bonds at Si and SiC under SiO₂, HSE06 was 0.58 eV off on average (28% of the gap). That failed our check, as it did no better between like cases than predicting no change. On Si its +1/0 levels were on average 0.31 eV too low (28%), and its 0/−1 levels 0.13 eV too high (12%). On SiC those of a C adatom over a second-layer C, which may not be the measured centre, were 2.01 eV too high (62%). On the hollow site, which was tried afterwards, its +1/0 level was 0.43 eV too low (13%), and its 0/−1 level 0.92 eV too high (28%). Against 46 measured levels of main-group defects in bulk crystals, placed in the middle of such stacks' channels, HSE06 gave a value for 43, and was 0.13 eV off on average (7% of the gap). That missed our marks, but beat predicting no change between like cases. Against 24 measured levels of transition metals placed likewise, HSE06 was 0.18 eV off on average (13% of the gap). That passed our check. Against 9 measured levels in insulators, which are less surely assigned, HSE06 gave a value for 7, and was 0.54 eV off on average (8% of the insulator's calculated gap), mostly too low. That missed our marks, but beat predicting no change between like cases. Against 36 measured valence offsets at insulators, HSE06 was 0.73 eV off on average (36% of their size), mostly too low. That missed our marks, but beat predicting no change between like cases. HSE06's isotropic hyperfine couplings were a median of 22% from 9 measured ones. That missed our marks, but beat predicting no change between like cases. For Al₂O₃ on Al₀.₂₅Ga₀.₇₅N(0001), the HSE06 barrier for holes from Al₀.₂₅Ga₀.₇₅N into amorphous Al₂O₃, at its (0001) face, is 0.77 eV (77%) under the median of 2 laboratories' measurements. For Al₂O₃ on Al₀.₂₅Ga₀.₇₅N(0001), the HSE06 barrier for electrons from Al₀.₂₅Ga₀.₇₅N into amorphous Al₂O₃, at its (0001) face, is 0.64 eV (30%) under one laboratory's measurement. On Al₂O₃ on Al₀.₂₅Ga₀.₇₅N(0001): The disorder of so small a cell leaves a built-in field of about 0.6 V/nm in the film, in HSE06, which shifts its levels with depth. The Al₂O₃ has partly ordered, following the crystal, with its O in five planes, so it is no true glass, though its band edges are taken as the glass's."}], "members": [{"member": "0%: a dangling bond on N, backed by three Ga, with GaN", "note": "At mid-gap HSE06 has the charge −1 when bare, and −1 with the passivant. The stack was built round an H atom at this site, so a larger passivant may have less room than one that was there as the insulator grew. In HSE06's charge −1 the passivant has left the defect's own atoms, and bonds to Al223 and Al226. In HSE06's charge −2 the passivant has left the defect's own atoms, and bonds to Al223 and Al226. With the passivant: In HSE06's charge −1 and −2 every held start rebonded, so that the defect left the site at which it was made, or spread into the glass. A level to a charge that stayed includes that rearrangement, which needn't be undone when the carrier returns.", "HSE06": -1.53, "HISS": -1.86, "r²SCAN": -1.81}, {"member": "25%: a dangling bond on N, backed by two Ga and one Al, with Al₀.₂₅Ga₀.₇₅N", "note": "At mid-gap HSE06 has the charge −1 when bare, and −1 with the passivant. The stack was built round an H atom at this site, so a larger passivant may have less room than one that was there as the insulator grew. In HSE06's charge −1 the passivant has left the defect's own atoms, and bonds to Al22, Al222 and Al280. In HSE06's charge −2 the passivant has left the defect's own atoms, and bonds to Al22, Al222 and Al280. With the passivant: In HSE06's charge −1 and −2 every held start rebonded, so that the defect left the site at which it was made, or spread into the glass. A level to a charge that stayed includes that rearrangement, which needn't be undone when the carrier returns.", "HSE06": -1.79, "HISS": -2.11, "r²SCAN": -2.06}], "agreement": {"margin": 0.05, "all methods": {"on_each_member's_sign": {"agree": 2, "disagree": 0}, "on_each_pair's_order": {"agree": 1, "disagree": 0}}, "HISS against HSE06": {"on_each_member's_sign": {"agree": 2, "disagree": 0}, "on_each_pair's_order": {"agree": 1, "disagree": 0}, "mean_difference": -0.325, "mean_absolute_difference_as_percent_of_the_mean_size": 19.6, "mean_absolute_difference_in_changes_between_members_as_percent_of_their_mean_size": 3.8}, "r²SCAN against HSE06": {"on_each_member's_sign": {"agree": 2, "disagree": 0}, "on_each_pair's_order": {"agree": 1, "disagree": 0}, "mean_difference": -0.275, "mean_absolute_difference_as_percent_of_the_mean_size": 16.6, "mean_absolute_difference_in_changes_between_members_as_percent_of_their_mean_size": 3.8}}}, {"quantity": "the level 0/−1 with the passivant, in eV over the valence edge of the material that each member names", "methods_and_checks": [{"for": ["0%: a dangling bond on N, backed by three Ga, with GaN"], "about": "Plane-wave PAW DFT, with waves that fade out about a cutoff of 510 eV and end at 561, the one k-point (¼, ¼, ¼) and 0.01 eV of Gaussian smearing. The meta-GGA r²SCAN and the screened hybrid HSE06 each relaxed all the atoms, at a fixed lattice. The learned potential PET-MAD proposed the forms. Each defect is in its lowest held charge, and a group such as OH is whole unless a note says otherwise. A layer's band edges are calculated apart, in the same functional on a k-mesh, and lined up by the potential at its inner atoms. They are the bulk material's, and lack a thin layer's confinement, though a monolayer's are those of the lone sheet. A crystal's have r²SCAN's shift from spin–orbit coupling, which nothing else has, and a glass's lie in the tails of its bands. Against 10 measured activation energies of H₂'s reaction with dangling bonds and of the H's loss, with zero-point terms, HSE06 was 0.35 eV off on average (16% of their size). That missed our marks, but beat predicting no change between like cases. The others' mean misses were: HISS 0.36 eV (17%), r²SCAN 0.39 eV (18%). At the Si and Ge of a channel, its barriers counted from H₂ in the gas were on average 0.33 eV too low (21%), and its energies to free an H atom 0.48 eV too high (18%). Some of the measured barriers count from H₂ dissolved in the oxide, which could move that first error by 0.1 eV (6%) either way. Those are all in Si, SiGe, SiC or SiO₂, and no other material's, passivant's or step's energy was checked. r²SCAN's anharmonic X–H stretches were on average 2.6% from 12 measured ones, some of them on free surfaces. That failed our check, as it did no better between like cases than predicting no change. Against 10 measured levels of dangling bonds at Si and SiC under SiO₂, HSE06 was 0.58 eV off on average (28% of the gap). That failed our check, as it did no better between like cases than predicting no change. On Si its +1/0 levels were on average 0.31 eV too low (28%), and its 0/−1 levels 0.13 eV too high (12%). On SiC those of a C adatom over a second-layer C, which may not be the measured centre, were 2.01 eV too high (62%). On the hollow site, which was tried afterwards, its +1/0 level was 0.43 eV too low (13%), and its 0/−1 level 0.92 eV too high (28%). Against 46 measured levels of main-group defects in bulk crystals, placed in the middle of such stacks' channels, HSE06 gave a value for 43, and was 0.13 eV off on average (7% of the gap). That missed our marks, but beat predicting no change between like cases. Against 24 measured levels of transition metals placed likewise, HSE06 was 0.18 eV off on average (13% of the gap). That passed our check. Against 9 measured levels in insulators, which are less surely assigned, HSE06 gave a value for 7, and was 0.54 eV off on average (8% of the insulator's calculated gap), mostly too low. That missed our marks, but beat predicting no change between like cases. Against 36 measured valence offsets at insulators, HSE06 was 0.73 eV off on average (36% of their size), mostly too low. That missed our marks, but beat predicting no change between like cases. HSE06's isotropic hyperfine couplings were a median of 22% from 9 measured ones. That missed our marks, but beat predicting no change between like cases. For Al₂O₃ on GaN(0001), the HSE06 barrier for holes from GaN into amorphous Al₂O₃, at its (0001) face, is 0.65 eV (60%) under the median of 5 laboratories' measurements, which span 1.4 eV. For Al₂O₃ on GaN(0001), the HSE06 barrier for holes from GaN into amorphous Al₂O₃, at its (000-1) face, is 0.56 eV (28%) under one laboratory's measurement. For Al₂O₃ on GaN(0001), the HSE06 barrier for electrons from GaN into amorphous Al₂O₃, at its (0001) face, is 0.40 eV (18%) under one laboratory's measurement. On Al₂O₃ on GaN(0001): The disorder of so small a cell leaves a built-in field of about 0.9 V/nm in the film, in HSE06, which shifts its levels with depth. The Al₂O₃ has partly ordered, following the crystal, with its O in five planes, so it is no true glass, though its band edges are taken as the glass's."}, {"for": ["25%: a dangling bond on N, backed by two Ga and one Al, with Al₀.₂₅Ga₀.₇₅N"], "about": "Plane-wave PAW DFT, with waves that fade out about a cutoff of 510 eV and end at 561, the one k-point (¼, ¼, ¼) and 0.01 eV of Gaussian smearing. The meta-GGA r²SCAN and the screened hybrid HSE06 each relaxed all the atoms, at a fixed lattice. The learned potential PET-MAD proposed the forms. Each defect is in its lowest held charge, and a group such as OH is whole unless a note says otherwise. A layer's band edges are calculated apart, in the same functional on a k-mesh, and lined up by the potential at its inner atoms. They are the bulk material's, and lack a thin layer's confinement, though a monolayer's are those of the lone sheet. A crystal's have r²SCAN's shift from spin–orbit coupling, which nothing else has, and a glass's lie in the tails of its bands. Against 10 measured activation energies of H₂'s reaction with dangling bonds and of the H's loss, with zero-point terms, HSE06 was 0.35 eV off on average (16% of their size). That missed our marks, but beat predicting no change between like cases. The others' mean misses were: HISS 0.36 eV (17%), r²SCAN 0.39 eV (18%). At the Si and Ge of a channel, its barriers counted from H₂ in the gas were on average 0.33 eV too low (21%), and its energies to free an H atom 0.48 eV too high (18%). Some of the measured barriers count from H₂ dissolved in the oxide, which could move that first error by 0.1 eV (6%) either way. Those are all in Si, SiGe, SiC or SiO₂, and no other material's, passivant's or step's energy was checked. r²SCAN's anharmonic X–H stretches were on average 2.6% from 12 measured ones, some of them on free surfaces. That failed our check, as it did no better between like cases than predicting no change. Against 10 measured levels of dangling bonds at Si and SiC under SiO₂, HSE06 was 0.58 eV off on average (28% of the gap). That failed our check, as it did no better between like cases than predicting no change. On Si its +1/0 levels were on average 0.31 eV too low (28%), and its 0/−1 levels 0.13 eV too high (12%). On SiC those of a C adatom over a second-layer C, which may not be the measured centre, were 2.01 eV too high (62%). On the hollow site, which was tried afterwards, its +1/0 level was 0.43 eV too low (13%), and its 0/−1 level 0.92 eV too high (28%). Against 46 measured levels of main-group defects in bulk crystals, placed in the middle of such stacks' channels, HSE06 gave a value for 43, and was 0.13 eV off on average (7% of the gap). That missed our marks, but beat predicting no change between like cases. Against 24 measured levels of transition metals placed likewise, HSE06 was 0.18 eV off on average (13% of the gap). That passed our check. Against 9 measured levels in insulators, which are less surely assigned, HSE06 gave a value for 7, and was 0.54 eV off on average (8% of the insulator's calculated gap), mostly too low. That missed our marks, but beat predicting no change between like cases. Against 36 measured valence offsets at insulators, HSE06 was 0.73 eV off on average (36% of their size), mostly too low. That missed our marks, but beat predicting no change between like cases. HSE06's isotropic hyperfine couplings were a median of 22% from 9 measured ones. That missed our marks, but beat predicting no change between like cases. For Al₂O₃ on Al₀.₂₅Ga₀.₇₅N(0001), the HSE06 barrier for holes from Al₀.₂₅Ga₀.₇₅N into amorphous Al₂O₃, at its (0001) face, is 0.77 eV (77%) under the median of 2 laboratories' measurements. For Al₂O₃ on Al₀.₂₅Ga₀.₇₅N(0001), the HSE06 barrier for electrons from Al₀.₂₅Ga₀.₇₅N into amorphous Al₂O₃, at its (0001) face, is 0.64 eV (30%) under one laboratory's measurement. On Al₂O₃ on Al₀.₂₅Ga₀.₇₅N(0001): The disorder of so small a cell leaves a built-in field of about 0.6 V/nm in the film, in HSE06, which shifts its levels with depth. The Al₂O₃ has partly ordered, following the crystal, with its O in five planes, so it is no true glass, though its band edges are taken as the glass's."}], "members": [{"member": "0%: a dangling bond on N, backed by three Ga, with GaN", "note": "The stack was built round an H atom at this site, so a larger passivant may have less room than one that was there as the insulator grew. In HSE06's charge −1 the passivant has left the defect's own atoms, and bonds to Al223 and Al226. In HSE06's charge −2 the passivant has left the defect's own atoms, and bonds to Al223 and Al226. With the passivant: In HSE06's charge −1 and −2 every held start rebonded, so that the defect left the site at which it was made, or spread into the glass. A level to a charge that stayed includes that rearrangement, which needn't be undone when the carrier returns.", "HSE06": 1.46, "HISS": 1.64, "TASK": 0.69, "r²SCAN": 0.69}, {"member": "25%: a dangling bond on N, backed by two Ga and one Al, with Al₀.₂₅Ga₀.₇₅N", "note": "The stack was built round an H atom at this site, so a larger passivant may have less room than one that was there as the insulator grew. In HSE06's charge −1 the passivant has left the defect's own atoms, and bonds to Al22, Al222 and Al280. In HSE06's charge −2 the passivant has left the defect's own atoms, and bonds to Al22, Al222 and Al280. With the passivant: In HSE06's charge −1 and −2 every held start rebonded, so that the defect left the site at which it was made, or spread into the glass. A level to a charge that stayed includes that rearrangement, which needn't be undone when the carrier returns.", "HSE06": 1.36, "HISS": 1.57, "TASK": 0.58, "r²SCAN": 0.61}], "agreement": {"margin": 0.05, "HISS against HSE06": {"on_each_member's_sign": {"agree": 2, "disagree": 0}, "on_each_pair's_order": {"agree": 1, "disagree": 0}, "mean_difference": 0.195, "mean_absolute_difference_as_percent_of_the_mean_size": 13.8, "mean_absolute_difference_in_changes_between_members_as_percent_of_their_mean_size": 30.0}, "TASK against HSE06": {"on_each_member's_sign": {"agree": 2, "disagree": 0}, "on_each_pair's_order": {"agree": 1, "disagree": 0}, "mean_difference": -0.775, "mean_absolute_difference_as_percent_of_the_mean_size": 55.0, "mean_absolute_difference_in_changes_between_members_as_percent_of_their_mean_size": 10.0}, "r²SCAN against HSE06": {"on_each_member's_sign": {"agree": 2, "disagree": 0}, "on_each_pair's_order": {"agree": 1, "disagree": 0}, "mean_difference": -0.76, "mean_absolute_difference_as_percent_of_the_mean_size": 53.9, "mean_absolute_difference_in_changes_between_members_as_percent_of_their_mean_size": 20.0}}}, {"quantity": "the level −1/−2 with the passivant, in eV over the valence edge of the material that each member names", "methods_and_checks": [{"for": ["0%: a dangling bond on N, backed by three Ga, with GaN"], "about": "Plane-wave PAW DFT, with waves that fade out about a cutoff of 510 eV and end at 561, the one k-point (¼, ¼, ¼) and 0.01 eV of Gaussian smearing. The meta-GGA r²SCAN and the screened hybrid HSE06 each relaxed all the atoms, at a fixed lattice. The learned potential PET-MAD proposed the forms. Each defect is in its lowest held charge, and a group such as OH is whole unless a note says otherwise. A layer's band edges are calculated apart, in the same functional on a k-mesh, and lined up by the potential at its inner atoms. They are the bulk material's, and lack a thin layer's confinement, though a monolayer's are those of the lone sheet. A crystal's have r²SCAN's shift from spin–orbit coupling, which nothing else has, and a glass's lie in the tails of its bands. Against 10 measured activation energies of H₂'s reaction with dangling bonds and of the H's loss, with zero-point terms, HSE06 was 0.35 eV off on average (16% of their size). That missed our marks, but beat predicting no change between like cases. The others' mean misses were: HISS 0.36 eV (17%), r²SCAN 0.39 eV (18%). At the Si and Ge of a channel, its barriers counted from H₂ in the gas were on average 0.33 eV too low (21%), and its energies to free an H atom 0.48 eV too high (18%). Some of the measured barriers count from H₂ dissolved in the oxide, which could move that first error by 0.1 eV (6%) either way. Those are all in Si, SiGe, SiC or SiO₂, and no other material's, passivant's or step's energy was checked. r²SCAN's anharmonic X–H stretches were on average 2.6% from 12 measured ones, some of them on free surfaces. That failed our check, as it did no better between like cases than predicting no change. Against 10 measured levels of dangling bonds at Si and SiC under SiO₂, HSE06 was 0.58 eV off on average (28% of the gap). That failed our check, as it did no better between like cases than predicting no change. On Si its +1/0 levels were on average 0.31 eV too low (28%), and its 0/−1 levels 0.13 eV too high (12%). On SiC those of a C adatom over a second-layer C, which may not be the measured centre, were 2.01 eV too high (62%). On the hollow site, which was tried afterwards, its +1/0 level was 0.43 eV too low (13%), and its 0/−1 level 0.92 eV too high (28%). Against 46 measured levels of main-group defects in bulk crystals, placed in the middle of such stacks' channels, HSE06 gave a value for 43, and was 0.13 eV off on average (7% of the gap). That missed our marks, but beat predicting no change between like cases. Against 24 measured levels of transition metals placed likewise, HSE06 was 0.18 eV off on average (13% of the gap). That passed our check. Against 9 measured levels in insulators, which are less surely assigned, HSE06 gave a value for 7, and was 0.54 eV off on average (8% of the insulator's calculated gap), mostly too low. That missed our marks, but beat predicting no change between like cases. Against 36 measured valence offsets at insulators, HSE06 was 0.73 eV off on average (36% of their size), mostly too low. That missed our marks, but beat predicting no change between like cases. HSE06's isotropic hyperfine couplings were a median of 22% from 9 measured ones. That missed our marks, but beat predicting no change between like cases. For Al₂O₃ on GaN(0001), the HSE06 barrier for holes from GaN into amorphous Al₂O₃, at its (0001) face, is 0.65 eV (60%) under the median of 5 laboratories' measurements, which span 1.4 eV. For Al₂O₃ on GaN(0001), the HSE06 barrier for holes from GaN into amorphous Al₂O₃, at its (000-1) face, is 0.56 eV (28%) under one laboratory's measurement. For Al₂O₃ on GaN(0001), the HSE06 barrier for electrons from GaN into amorphous Al₂O₃, at its (0001) face, is 0.40 eV (18%) under one laboratory's measurement. On Al₂O₃ on GaN(0001): The disorder of so small a cell leaves a built-in field of about 0.9 V/nm in the film, in HSE06, which shifts its levels with depth. The Al₂O₃ has partly ordered, following the crystal, with its O in five planes, so it is no true glass, though its band edges are taken as the glass's."}, {"for": ["25%: a dangling bond on N, backed by two Ga and one Al, with Al₀.₂₅Ga₀.₇₅N"], "about": "Plane-wave PAW DFT, with waves that fade out about a cutoff of 510 eV and end at 561, the one k-point (¼, ¼, ¼) and 0.01 eV of Gaussian smearing. The meta-GGA r²SCAN and the screened hybrid HSE06 each relaxed all the atoms, at a fixed lattice. The learned potential PET-MAD proposed the forms. Each defect is in its lowest held charge, and a group such as OH is whole unless a note says otherwise. A layer's band edges are calculated apart, in the same functional on a k-mesh, and lined up by the potential at its inner atoms. They are the bulk material's, and lack a thin layer's confinement, though a monolayer's are those of the lone sheet. A crystal's have r²SCAN's shift from spin–orbit coupling, which nothing else has, and a glass's lie in the tails of its bands. Against 10 measured activation energies of H₂'s reaction with dangling bonds and of the H's loss, with zero-point terms, HSE06 was 0.35 eV off on average (16% of their size). That missed our marks, but beat predicting no change between like cases. The others' mean misses were: HISS 0.36 eV (17%), r²SCAN 0.39 eV (18%). At the Si and Ge of a channel, its barriers counted from H₂ in the gas were on average 0.33 eV too low (21%), and its energies to free an H atom 0.48 eV too high (18%). Some of the measured barriers count from H₂ dissolved in the oxide, which could move that first error by 0.1 eV (6%) either way. Those are all in Si, SiGe, SiC or SiO₂, and no other material's, passivant's or step's energy was checked. r²SCAN's anharmonic X–H stretches were on average 2.6% from 12 measured ones, some of them on free surfaces. That failed our check, as it did no better between like cases than predicting no change. Against 10 measured levels of dangling bonds at Si and SiC under SiO₂, HSE06 was 0.58 eV off on average (28% of the gap). That failed our check, as it did no better between like cases than predicting no change. On Si its +1/0 levels were on average 0.31 eV too low (28%), and its 0/−1 levels 0.13 eV too high (12%). On SiC those of a C adatom over a second-layer C, which may not be the measured centre, were 2.01 eV too high (62%). On the hollow site, which was tried afterwards, its +1/0 level was 0.43 eV too low (13%), and its 0/−1 level 0.92 eV too high (28%). Against 46 measured levels of main-group defects in bulk crystals, placed in the middle of such stacks' channels, HSE06 gave a value for 43, and was 0.13 eV off on average (7% of the gap). That missed our marks, but beat predicting no change between like cases. Against 24 measured levels of transition metals placed likewise, HSE06 was 0.18 eV off on average (13% of the gap). That passed our check. Against 9 measured levels in insulators, which are less surely assigned, HSE06 gave a value for 7, and was 0.54 eV off on average (8% of the insulator's calculated gap), mostly too low. That missed our marks, but beat predicting no change between like cases. Against 36 measured valence offsets at insulators, HSE06 was 0.73 eV off on average (36% of their size), mostly too low. That missed our marks, but beat predicting no change between like cases. HSE06's isotropic hyperfine couplings were a median of 22% from 9 measured ones. That missed our marks, but beat predicting no change between like cases. For Al₂O₃ on Al₀.₂₅Ga₀.₇₅N(0001), the HSE06 barrier for holes from Al₀.₂₅Ga₀.₇₅N into amorphous Al₂O₃, at its (0001) face, is 0.77 eV (77%) under the median of 2 laboratories' measurements. For Al₂O₃ on Al₀.₂₅Ga₀.₇₅N(0001), the HSE06 barrier for electrons from Al₀.₂₅Ga₀.₇₅N into amorphous Al₂O₃, at its (0001) face, is 0.64 eV (30%) under one laboratory's measurement. On Al₂O₃ on Al₀.₂₅Ga₀.₇₅N(0001): The disorder of so small a cell leaves a built-in field of about 0.6 V/nm in the film, in HSE06, which shifts its levels with depth. The Al₂O₃ has partly ordered, following the crystal, with its O in five planes, so it is no true glass, though its band edges are taken as the glass's."}], "members": [{"member": "0%: a dangling bond on N, backed by three Ga, with GaN", "note": "The stack was built round an H atom at this site, so a larger passivant may have less room than one that was there as the insulator grew. In HSE06's charge −1 the passivant has left the defect's own atoms, and bonds to Al223 and Al226. In HSE06's charge −2 the passivant has left the defect's own atoms, and bonds to Al223 and Al226. With the passivant: In HSE06's charge −1 and −2 every held start rebonded, so that the defect left the site at which it was made, or spread into the glass. A level to a charge that stayed includes that rearrangement, which needn't be undone when the carrier returns.", "HSE06": 1.97, "HISS": 2.47, "TASK": 1.43, "r²SCAN": 1.44}, {"member": "25%: a dangling bond on N, backed by two Ga and one Al, with Al₀.₂₅Ga₀.₇₅N", "note": "The stack was built round an H atom at this site, so a larger passivant may have less room than one that was there as the insulator grew. In HSE06's charge −1 the passivant has left the defect's own atoms, and bonds to Al22, Al222 and Al280. In HSE06's charge −2 the passivant has left the defect's own atoms, and bonds to Al22, Al222 and Al280. With the passivant: In HSE06's charge −1 and −2 every held start rebonded, so that the defect left the site at which it was made, or spread into the glass. A level to a charge that stayed includes that rearrangement, which needn't be undone when the carrier returns.", "HSE06": 2.04, "HISS": 2.49, "TASK": 1.53, "r²SCAN": 1.55}], "agreement": {"margin": 0.05, "HISS against HSE06": {"on_each_member's_sign": {"agree": 2, "disagree": 0}, "on_each_pair's_order": {"agree": 0, "disagree": 0, "too_close_to_tell": 1}, "mean_difference": 0.475, "mean_absolute_difference_as_percent_of_the_mean_size": 23.7, "mean_absolute_difference_in_changes_between_members_as_percent_of_their_mean_size": 71.4}, "TASK against HSE06": {"on_each_member's_sign": {"agree": 2, "disagree": 0}, "on_each_pair's_order": {"agree": 1, "disagree": 0}, "mean_difference": -0.525, "mean_absolute_difference_as_percent_of_the_mean_size": 26.2, "mean_absolute_difference_in_changes_between_members_as_percent_of_their_mean_size": 42.9}, "r²SCAN against HSE06": {"on_each_member's_sign": {"agree": 2, "disagree": 0}, "on_each_pair's_order": {"agree": 1, "disagree": 0}, "mean_difference": -0.51, "mean_absolute_difference_as_percent_of_the_mean_size": 25.4, "mean_absolute_difference_in_changes_between_members_as_percent_of_their_mean_size": 57.1}}}]}